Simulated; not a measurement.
{"formula": "NaTlIrF6", "space_group": "P-31c", "property": "relaxed structure and formation energy", "method": {"name": "r²SCAN", "program": "Our DFT code, and our DFT code for spin–orbit coupling, in r²SCAN's locally collinear form", "known_error": "On oxides and halides in our tests, it missed measured formation enthalpies by 0.07 eV per atom and volumes by 1% on average. Its competing phases and elements may have used any of our builds. Put on one zero, their energies agreed within 0.13 meV per atom in nine of ten, but about one magnetic run in fifty ended in another state."}, "notes": ["A learned potential took the relaxation's first steps, and DFT finished it. No distortion of lower symmetry was looked for, except any that an order of spins or orbitals brings, so the crystal may be unstable against one.", "The values with spin–orbit coupling rest on a further run, with no atom moved and the spins started along c. All the others leave it out. In our tests on six compounds, our DFT code and VASP differed by 0.01 eV per atom on average in the coupling's effect on the formation energy.", "The hull is built from a list of measured and predicted phases of these elements, in the same method. Most of those were relaxed by a learned potential and then loosely by DFT, which in a few left the potential's cell as it was.", "In our tests the cohesive energies of 22 transition metals missed by 0.4 eV per atom on average, and a compound carries its elements' errors in proportion.", "Without spin–orbit coupling, which lowers free atoms of Tl, Pb, Bi and Po, the cohesive energy is too high.", "The formation energy is relative to bcc Na, hcp Tl, fcc Ir and F₂ molecules.", "Our list of phases has no other structure of this formula, so none was compared.", "Its two gaps alone don't show whether spin–orbit coupling has inverted the bands.", "The magnetic orders were compared without spin–orbit coupling, which is strong on Ir, and can change which is lowest.", "r²SCAN can choose the wrong magnetic order, or give one to a crystal that really has none."], "caution": "Some of these results are doubtful; see the notes after them.", "structure": {"cell": {"a": 5.704, "c": 11.625}, "sites": [["Na", "2c", "1/3", "2/3", 0.25], ["Tl", "2b", 0, 0, 0], ["Ir", "2d", "2/3", "1/3", 0.25], ["F", "12i", 0.0471, 0.3889, 0.6554]], "relaxed_in": "r²SCAN", "before_relaxation": {"source": "a calculated one from the Alexandria database", "space_group": "P-31c", "cell": {"a": 5.878, "c": 11.245}, "sites": [["Na", "2c", "1/3", "2/3", 0.25], ["Tl", "2b", 0, 0, 0], ["Ir", "2d", "2/3", "1/3", 0.25], ["F", "12i", 0.0487, 0.3941, 0.652]]}}, "values": {"formation_energy_eV_per_atom": -2.096, "energy_above_hull_meV_per_atom": 29, "cohesive_energy_eV_per_atom": 3.82, "band_gap_eV": 0.43, "gap_is_direct": false, "least_direct_gap_eV": 0.47, "density_g_per_cm3": 5.41, "volume_Å3_per_atom": 18.2, "magnetic_order": "ferromagnetic", "kind_of_order_is_decided_in_this_method": false, "net_moment_μB_per_formula_unit": 1.0, "formation_energy_with_spin_orbit_eV_per_atom": -2.114, "band_gap_with_spin_orbit_eV": 0.73, "dimensions_of_bonding": 3, "is_polar": false, "nearest_neighbours_Å": {"Ir–F": 1.95, "Na–F": 2.31, "Tl–F": 2.77}, "neighbours": {"Na": "6 F at 2.31 Å [NaF₆ octahedron, angles 71 to 99°]", "Tl": "6 F at 2.77 Å [TlF₆ octahedron, angles 82 to 98°]", "Ir": "6 F at 1.95 Å [IrF₆ octahedron]", "F": "1 Ir at 1.95 Å, 1 Na at 2.31 Å and 1 Tl at 2.77 Å"}, "shortest_distances_of_other_pairs_Å": {"Na–Ir": 3.29}, "lowest_mixture_of_other_formulas": [{"formula": "Na2IrF6", "space_group": "P4_2/mnm", "share_of_atoms": 0.5, "formation_energy_eV_per_atom": -2.352, "structure_is_from": "OQMD"}, {"formula": "Tl2IrF6", "space_group": "P-3m1", "share_of_atoms": 0.5, "formation_energy_eV_per_atom": -1.897, "structure_is_from": "OQMD"}], "energy_above_that_mixture_meV_per_atom": 29}, "notes_on_the_results": {"notes": ["The lowest orders that were compared lie within 1 meV per magnetic atom of each other, so in this method the crystal would order only below about 10 K, if at all, unless other pairs of spins couple more strongly.", "Through its 6 F, Na shares edges with 3 Ir, and corners with 6 Tl. Through its 6 F, Tl shares corners with 6 Na and 6 Ir. Through its 6 F, Ir shares edges with 3 Na, and corners with 6 Tl.", "The magnetic order is undecided, since the lowest states are too close to rank with confidence.", "The gap depends on the order: in r²SCAN and on the same k-points, another state, with opposed spins and no net moment, has a gap that is 0.08 eV wider.", "The band gap is indirect, from a point near k = (0.66, −0.33, 0.36) to Γ. Both edges of the gap belong to the minority spin. The least direct gap within one spin lies at a point near k = (0.66, −0.33, 0.34). Here k is in the reciprocal axes of the conventional cell.", "Without a U, the gap in r²SCAN of a compound with moments on an open d shell can be several times too narrow.", "Spin–orbit coupling takes its largest spin moment from 0.53 to 0.09 μB.", "The two runs' gaps are 0.73 eV with the coupling and 0.45 eV without it. The gap with the coupling is given as it stands, so its difference from the ground state's own gap includes the change of PAW data.", "With spin–orbit coupling, Ir's spin density can point many ways within each atom, and r²SCAN has no unique form for that. The run with it takes the locally collinear form, which follows the spin's direction at each point. The gap and Ir's spin can depend strongly on that choice, and on the code. The projected form, which is our DFT code's default and takes only the spin along one axis, tends to give narrower gaps, and the multicollinear form wider ones. None is known to be the most accurate. We haven't tested this form's energies or densities of states against another code."]}, "run_times": {"relaxation_and_ground_state": ["The learned potential PET-MAD, first guess at the structure, which DFT may not use (18 atoms): 11 s on 4 vCPUs (AMD EPYC).", "Our DFT code, r²SCAN single point, 6 runs (18 atoms): from 7 s (48 k-points, light settings) to 16 s (96 k-points, spin-polarised, light settings) on 4 vCPUs (Intel Xeon), summing to 76 s.", "Our DFT code, r²SCAN single point, 5 runs (spin-polarised): from 9 s (36 atoms, 24 k-points, light settings) to 29 s (36 atoms, 48 k-points, light settings) on 16 vCPUs, summing to 91 s.", "Our DFT code, r²SCAN relaxation, 3 runs (18 atoms, spin-polarised): from 10 s (75 k-points, 6 steps) to 22 s (150 k-points, 2 steps) on 16 vCPUs, summing to 54 s.", "Our DFT code, r²SCAN single point with band energies, 3 runs (18 atoms, 150 k-points, spin-polarised): from 8 s (bands at 24 k-points) to 12 s (bands at 72 k-points) on 16 vCPUs (AMD EPYC), summing to 31 s.", "Our DFT code, r²SCAN single point with band energies (18 atoms, 48 k-points, bands at 15 k-points, spin-polarised): 14 s on 16 vCPUs (Intel Xeon).", "Our DFT code, r²SCAN+SOC single point with band energies (18 atoms, 48 k-points, bands at 15 k-points, with a search for the band edges over many further k-points): 35 s on 16 vCPUs (Intel Xeon).", "Together these used 66 vCPU-minutes."]}}